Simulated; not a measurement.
{"formula": "Na2CrCl4", "space_group": "P2_1/c", "property": "phonon spectrum", "method": {"name": "harmonic phonons by finite displacements in r²SCAN+U", "program": "The DFT code for the forces and phonopy 4.13 for the interpolation, with our own scripts for the force constants and sums", "known_error": "In our tests of r²SCAN on magnetic insulators, mostly with a U, the highest optical frequency at Γ, without any longitudinal shift, was typically 1% from the measured one and at worst 35% (17 crystals), and the entropy, which lacks the spins' part, up to 22% too low (4)."}, "notes": ["The force constants are from frozen waves at 8 distinct wavevectors, on a superlattice that is at least 7 Å across.", "The LO–TO splitting is from Born charges and ε∞ found by perturbation theory with PBEsol+U, on the crystal as relaxed in PBEsol+U, with a U of 2.8 eV on Cr, so the longitudinal modes and the highest frequency are less sure than the rest.", "The optical frequencies at Γ are without the shift of the longitudinal modes.", "On a superlattice under 10 Å across the displacements may be off by 5% or more, since it has few of the long waves on which they rest.", "The sums over the modes are given whether or not the crystal survives to each temperature, and leave out anharmonicity, thermal expansion and the spins' part.", "An instability between the calculated wavevectors could be missed, as could a weak one to a uniform strain.", "The Debye temperature is that of a Debye spectrum with the same mean frequency, and can lie far from the usual one, which rests on the sound waves.", "The dispersion's lines are in the reciprocal axes of the conventional cell, and run from Γ up to the wave that doubles the primitive cell. A point with * is interpolated, which is least sure for the lowest branches, and can make a real mode imaginary. At ζ = 0 the longitudinal modes have their shift for that direction. On a superlattice under 10 Å across, a low mode with * can be off by half or more, as one was in our test of HfVGe.", "Wavevectors q are in the reciprocal axes of the conventional cell.", "The remaining notes are on the crystal's structure and ground state.", "In our tests on five chlorides and bromides, the gap in r²SCAN with a U was up to 1.5 eV too narrow.", "r²SCAN+U can choose the wrong magnetic order, or give one to a crystal that really has none."], "values": {"has_imaginary_modes": false, "highest_frequency_cm-1": 333, "optical_frequencies_at_gamma_cm-1": [59, 60, 67, 67, 77, 90, 92, 100, 110, 113, 114, 115, 116, 120, 127, 127, 128, 128, 139, 141, 143, 152, 152, 170, 176, 187, 189, 197, 198, 201, 208, 208, 221, 254, 257, 275, 276, 311, 325], "highest_longitudinal_frequency_at_gamma_cm-1": 333, "frequencies_at_zone_boundary_cm-1": {"q = (0, 1/2, 0)": [33, 33, 37, 37, 54, 54, 81, 81, 88, 88, 100, 100, 115, 115, 118, 118, 127, 127, 133, 133, 136, 136, 141, 141, 153, 153, 179, 179, 192, 192, 200, 200, 208, 208, 212, 212, 254, 254, 280, 280, 331, 331], "q = (1/2, 0, 0)": [39, 74, 75, 86, 86, 88, 89, 91, 93, 96, 100, 114, 114, 117, 118, 125, 128, 131, 134, 138, 143, 146, 148, 156, 160, 164, 167, 183, 183, 190, 192, 196, 197, 213, 218, 221, 245, 249, 290, 292, 302, 314], "q = (0, 1/2, 1/2)": [44, 44, 53, 53, 54, 54, 83, 83, 85, 85, 100, 100, 108, 108, 110, 110, 128, 128, 132, 132, 146, 146, 150, 150, 157, 157, 160, 160, 178, 178, 195, 195, 208, 208, 230, 230, 256, 256, 288, 288, 322, 322], "q = (0, 0, 1/2)": [45, 45, 50, 50, 60, 60, 85, 85, 89, 89, 93, 93, 103, 103, 113, 113, 124, 124, 134, 134, 148, 148, 149, 149, 156, 156, 168, 168, 175, 175, 198, 198, 209, 209, 220, 220, 256, 256, 296, 296, 318, 318], "q = (1/2, 1/2, 0)": [60, 60, 79, 79, 82, 82, 88, 88, 97, 97, 111, 111, 116, 116, 123, 123, 131, 131, 134, 134, 146, 146, 152, 152, 159, 159, 176, 176, 186, 186, 196, 196, 204, 204, 220, 220, 247, 247, 291, 291, 309, 309], "q = (1/2, 1/2, 1/2)": [63, 63, 82, 82, 85, 85, 92, 92, 99, 99, 112, 112, 114, 114, 121, 121, 128, 128, 144, 144, 148, 148, 160, 160, 163, 163, 167, 167, 178, 178, 200, 200, 209, 209, 212, 212, 249, 249, 281, 281, 307, 307], "q = (1/2, 0, 1/2)": [63, 63, 81, 81, 83, 83, 92, 92, 103, 103, 109, 109, 118, 118, 121, 121, 124, 124, 141, 141, 154, 154, 158, 158, 162, 162, 171, 171, 175, 175, 201, 201, 208, 208, 213, 213, 248, 248, 281, 281, 307, 307]}, "dispersion_cm-1": {"(ζ, 0, 0)": {"ζ = 0": [0, 0, 0, 59, 60, 67, 67, 77, 92, 92, 103, 110, 113, 115, 115, 116, 122, 127, 127, 128, 128, 139, 143, 147, 152, 171, 173, 176, 187, 189, 197, 198, 201, 208, 221, 225, 254, 257, 275, 301, 311, 325], "ζ = 1/4*": [42, 48, 51, 65, 73, 74, 81, 88, 92, 101, 107, 108, 113, 117, 118, 121, 121, 133, 138, 139, 140, 145, 151, 159, 159, 166, 166, 169, 176, 177, 199, 201, 206, 209, 213, 221, 249, 250, 288, 296, 306, 318], "ζ = 1/2": [39, 74, 75, 86, 86, 88, 89, 91, 93, 96, 100, 114, 114, 117, 118, 125, 128, 131, 134, 138, 143, 146, 148, 156, 160, 164, 167, 183, 183, 190, 192, 196, 197, 213, 218, 221, 245, 249, 290, 292, 302, 314]}, "(0, ζ, 0)": {"ζ = 0": [0, 0, 0, 59, 62, 67, 68, 77, 90, 92, 100, 113, 115, 115, 116, 120, 127, 127, 128, 128, 134, 140, 141, 143, 152, 152, 176, 184, 187, 189, 197, 198, 207, 208, 209, 221, 254, 257, 276, 283, 325, 333], "ζ = 1/4*": [17, 19, 29, 47, 54, 71, 73, 78, 87, 93, 96, 108, 115, 115, 117, 119, 127, 127, 130, 130, 136, 139, 139, 143, 152, 153, 176, 182, 190, 190, 197, 201, 207, 208, 209, 218, 254, 256, 278, 282, 327, 333], "ζ = 1/2": [33, 33, 37, 37, 54, 54, 81, 81, 88, 88, 100, 100, 115, 115, 118, 118, 127, 127, 133, 133, 136, 136, 141, 141, 153, 153, 179, 179, 192, 192, 200, 200, 208, 208, 212, 212, 254, 254, 280, 280, 331, 331]}, "(0, 0, ζ)": {"ζ = 0": [0, 0, 0, 59, 60, 67, 67, 81, 90, 92, 100, 110, 113, 115, 115, 116, 126, 127, 127, 128, 128, 139, 141, 143, 152, 171, 173, 179, 187, 189, 197, 198, 201, 208, 221, 223, 254, 257, 275, 301, 311, 326], "ζ = 1/4*": [24, 30, 45, 57, 58, 67, 70, 80, 84, 93, 102, 102, 105, 106, 113, 118, 121, 122, 125, 140, 140, 141, 146, 148, 154, 166, 172, 172, 176, 183, 200, 200, 207, 208, 215, 223, 255, 256, 285, 301, 313, 323], "ζ = 1/2": [45, 45, 50, 50, 60, 60, 85, 85, 89, 89, 93, 93, 103, 103, 113, 113, 124, 124, 134, 134, 148, 148, 149, 149, 156, 156, 168, 168, 175, 175, 198, 198, 209, 209, 220, 220, 256, 256, 296, 296, 318, 318]}}, "density_of_states": {"bin_width_cm-1": 20, "percent_of_modes": [0, 1, 5, 7, 11, 12, 11, 12, 10, 7, 9, 1, 5, 0, 4, 4, 1]}, "mean_frequency_cm-1": 155, "mean_frequency_by_element_cm-1": {"Na": 137, "Cr": 176, "Cl": 158}, "debye_temperature_of_the_mean_frequency_K": 297, "widest_gap_cm-1": 18, "branch_groups": [{"branches": 36, "range_cm-1": [0, 230], "kinetic_energy_percent": {"Cl": 57, "Na": 33, "Cr": 10}}, {"branches": 2, "range_cm-1": [245, 257], "kinetic_energy_percent": {"Cl": 95}}, {"branches": 4, "range_cm-1": [275, 333], "kinetic_energy_percent": {"Cr": 56, "Cl": 43}}], "zero_point_energy_meV_per_atom": 28.8, "vibrational_free_energy_meV_per_atom": {"50 K": 28, "100 K": 24, "200 K": 3, "298 K": -29, "600 K": -170, "1000 K": -417}, "vibrational_entropy_J_per_K_mol_atoms": {"50 K": 4.1, "100 K": 12.8, "200 K": 26.6, "298 K": 35.7, "600 K": 52.7, "1000 K": 65.3}, "isochoric_heat_capacity_J_per_K_mol_atoms": {"50 K": 8.2, "100 K": 16.7, "200 K": 22.2, "298 K": 23.6, "600 K": 24.6, "1000 K": 24.8}, "isochoric_specific_heat_at_298_K_J_per_g_K": 0.69, "mean_on_site_force_constant_N_per_m": {"Na": 29, "Cr": 127, "Cl": 62}, "rms_displacement_along_one_axis_at_298_K_Å": {"Na": 0.173, "Cr": 0.129, "Cl": 0.139}, "rms_displacement_along_one_axis_at_0_K_Å": {"Na": 0.079, "Cr": 0.053, "Cl": 0.062}, "rms_displacement_by_axis_at_298_K_Å": {"Na": {"a": 0.153, "b": 0.206, "c": 0.156}, "Cr": {"a": 0.135, "b": 0.118, "c": 0.135}, "Cl": {"a": 0.143, "b": 0.137, "c": 0.139}}}, "structure": {"cell": {"a": 3.948, "b": 11.529, "c": 6.939, "beta": 92.33}, "sites": [["Na", "4e", 0.4845, 0.1816, 0.5941], ["Cr", "2a", 0, 0, 0], ["Cl", "4e", 0.0106, 0.6963, 0.6158], ["Cl", "4e", 0.44, 0.0473, 0.2421]], "relaxed_in": "r²SCAN+U (U = 1 eV on Cr)", "starting_structure": "a measured one from the Crystallography Open Database"}, "ground_state": {"method": "r²SCAN+U", "program": "dft", "energy_above_hull_meV_per_atom": 4, "magnetic_order": "antiferromagnetic"}, "notes_on_the_results": {"notes": ["The zone's boundary is listed only where a wave doubles the cell. The softest mode there has 58% of its kinetic energy on Cl, 21% on Cr and 20% on Na.", "The forces are those of its calculated antiferromagnetic order at 0 K."]}, "run_times": {"this_property": ["r²SCAN+U single point, 105 runs (spin-polarised): from 20 s (28 atoms, 48 k-points) to 73 s (56 atoms, 24 k-points) on 16 vCPUs, summing to 84 min.", "PBEsol+U single point, 2 runs (28 atoms, 18 k-points, spin-polarised): 22 to 24 s each on 4 vCPUs (AMD EPYC).", "PBEsol+U single point (28 atoms, 72 k-points, spin-polarised): 15 s on 16 vCPUs (AMD EPYC).", "PBEsol+U search for the lowest filling of the orbitals (28 atoms, 6 k-points, spin-polarised, light settings): 12 s on 4 vCPUs (AMD EPYC).", "PBEsol+U relaxation (28 atoms, 18 k-points, spin-polarised, 5 steps): 20 s on 16 vCPUs (AMD EPYC).", "PBEsol+U single point with band energies, 2 runs (28 atoms, 72 k-points, spin-polarised): 17 s (bands at 6 k-points) and 46 s (bands at 68 k-points) on 16 vCPUs (AMD EPYC).", "PBEsol+U DFPT permittivity and Born charges with their ground state (28 atoms, 24 k-points, further k-points of its own for the field's response, spin-polarised): 46 s on 16 vCPUs (AMD EPYC).", "phonopy, phonon spectrum and thermal properties from given force constants (14 atoms): 3 s on 4 vCPUs (AMD EPYC).", "phonopy, phonon density of states from given force constants (14 atoms): 2 s on 4 vCPUs (AMD EPYC).", "phonopy, phonon dispersion from given force constants (14 atoms): 2 s on 4 vCPUs (AMD EPYC).", "Together these used 23 vCPU-hours."]}}